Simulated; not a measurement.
{"formula": "SrNi2In", "space_group": "R-3m", "property": "orbital make-up of the electronic states", "method": {"name": "r²SCAN, with Löwdin's projections of the states", "program": "our DFT code", "known_error": "In our tests on 61 crystals, our DFT code and VASP agreed within 0.05 eV on a centre and 1 point on a share nine times in ten, but another choice of orbitals often changes a share by 10 to 60% of itself, and typically moves a centre by 0.1 eV, or by 0.3 for an early metal's d and 0.7 for a metal's p."}, "notes": ["Our DFT code projects the states on free atoms' orbitals, made orthogonal by Löwdin's method, and our own script averages over energy, so counts and shares are approximate.", "A shell's centre is the mean energy of the middle 80% of its filled states, over all its element's atoms, and its marks are the means around their 10% and 90% points. Its count includes its share of the bonds, so a formally empty shell has one too.", "Energies are from the Fermi level, and states are counted down to −12 eV, or −17 for In 5s and In 5p. A shell may have gaps between its marks, so its centre is a mean and needn't be a level. Weight in a distant band can pull a mark far out, and the centre too.", "Densities of states are of both spins, and are converged to about 5%, except beside narrow peaks and in dips. Those at the Fermi level are averaged over about 0.1 eV, so beside a steep edge they take in its tail.", "The rest of the states lies in shells that aren't named, such as most elements' outer s, or in no orbital, as between the atoms. Most metals' empty p shells aren't projected on, so their neighbours' counts and shares take in part of that weight.", "The empty d shell of Sr is projected on for the shares, and not for the counts.", "The d shell of Sr is wide enough to take in part of the neighbours' states, so its weight at the Fermi level can be too high.", "These states are calculated without spin–orbit coupling, which would split In 5p."], "values": {"filled_shells": {"Ni 3d": {"electrons_per_atom": 9.0, "centre_eV": -1.51, "lower_mark_eV": -2.6, "upper_mark_eV": -0.6}, "In 5s": {"electrons_per_atom": 1.4, "centre_eV": -6.19, "lower_mark_eV": -7.6, "upper_mark_eV": -2.8}, "In 5p": {"electrons_per_atom": 2.8, "centre_eV": -2.54, "lower_mark_eV": -4.5, "upper_mark_eV": -0.6}}, "states_at_the_fermi_level_per_eV_per_atom": 0.67, "mean_states_per_eV_per_atom_in_ranges_from_the_fermi_level": {"−1.5 to 0 eV": 1.69, "−0.3 to 0 eV": 0.64, "0 to 0.3 eV": 0.57, "0 to 1.5 eV": 0.52}, "shares_at_the_fermi_level_percent": {"Ni 3d": 53, "In 5p": 22, "Sr 4d": 11, "In 5s": 1, "the rest": 12}, "states_at_the_fermi_level_per_eV_per_atom_of_its_element": {"Sr 4d": 0.31, "Ni 3d": 0.71, "In 5s": 0.034, "In 5p": 0.6}}, "structure": {"cell": {"a": 4.382, "c": 15.689}, "sites": [["Sr", "3a", 0, 0, 0], ["Ni", "6c", 0, 0, 0.1845], ["In", "3b", 0, 0, 0.5]], "relaxed_in": "r²SCAN", "starting_structure": "a calculated one from the Alexandria database"}, "ground_state": {"method": "r²SCAN", "program": "our DFT code", "energy_above_hull_meV_per_atom": 82, "magnetic_order": "none"}, "notes_on_the_results": {"notes": ["Within 1.5 eV of the Fermi level the density of states, per eV and atom and averaged over about 0.1 eV, is highest (3.25) at the lower end of that range. Within 1.5 eV of the Fermi level it is lowest (0.35) at +1.15 eV."]}, "run_times": {"this_property": ["Our DFT code, r²SCAN single point with density of states, 2 runs (4 atoms, 10×10×10 k-mesh, 18×18×18 k-mesh for the density of states): 13 to 14 s each on 16 vCPUs (AMD EPYC).", "Of these, the runs added for the analysis of the shells (methods run: r²SCAN) used 3.5 vCPU-minutes.", "Of these, the runs added for the analysis of the Fermi level (methods run: r²SCAN) used 3.7 vCPU-minutes.", "A calculation may also rest on runs that weren't added for it."]}}